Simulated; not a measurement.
{"formula": "Mg14InSn", "space_group": "P4/mmm", "property": "electric field gradients and quadrupole couplings", "method": {"name": "r²SCAN", "program": "dft", "known_error": "In our tests on 74 crystals, 83 quadrupole couplings of various elements lay typically 10% from the measured ones, and within 25% four times in five, though small ones can be far off."}, "notes": ["The gradients are for atoms at rest. Vzz is the tensor's principal value of largest size. A coupling is the size of eQVzz/h, for the isotope's tabulated quadrupole moment Q (Stone, IAEA, INDC(NDS)-0833, 2021). A site's number counts its element's sites in the structure's order.", "Spin–orbit coupling is left out, which can move the gradients at and beside In and Sn. In our tests it moved some heavy elements' by next to nothing, and Bi's in Bi₂Se₃ by over half."], "caution": "Some of these results are doubtful; see the notes after them.", "structure": {"cell": {"a": 6.31, "c": 9.035}, "sites": [["Mg", "1a", 0, 0, 0], ["Mg", "1c", 0.5, 0.5, 0], ["Mg", "2e", 0, 0.5, 0.5], ["Mg", "2f", 0, 0.5, 0], ["Mg", "8r", 0.2494, 0.2494, 0.2535], ["In", "1b", 0, 0, 0.5], ["Sn", "1d", 0.5, 0.5, 0.5]], "relaxed_in": "r²SCAN", "starting_structure": "a calculated one from the Alexandria database"}, "values": {"sites": {"Mg1": {"Vzz_1e21_V_per_m2": -0.22, "asymmetry": 0.0, "isotope": "25Mg", "quadrupole_coupling_size_MHz": 1.04, "highest_NQR_line_MHz": 0.311}, "Mg2": {"Vzz_1e21_V_per_m2": -0.34, "asymmetry": 0.0, "isotope": "25Mg", "quadrupole_coupling_size_MHz": 1.66, "highest_NQR_line_MHz": 0.498}, "Mg3": {"Vzz_1e21_V_per_m2": 0.32, "asymmetry": 0.63, "isotope": "25Mg", "quadrupole_coupling_size_MHz": 1.53, "highest_NQR_line_MHz": 0.432}, "Mg4": {"Vzz_1e21_V_per_m2": null}, "Mg5": {"Vzz_1e21_V_per_m2": null}, "In": {"Vzz_1e21_V_per_m2": 4.17, "asymmetry": 0.0, "Vzz_axis": "along c", "isotope": "115In", "quadrupole_coupling_size_MHz": 77.9, "highest_NQR_line_MHz": 13.0}, "Sn": {"Vzz_1e21_V_per_m2": null}}}, "ground_state": {"method": "r²SCAN", "program": "dft", "energy_above_hull_meV_per_atom": 29, "magnetic_order": "none"}, "notes_on_the_results": {"notes": ["In 10²¹ V/m², Vzz comes out as +0.02 (asymmetry 0.72) at Mg4, +0.13 (asymmetry 0.16) at Mg5 and +4.23 (asymmetry 0.00) at Sn. That isn't given as a value, since it changes much with the k-points.", "At In, a coarser mesh of k-points changes the gradient by 13%.", "By Löwdin's projections, In's p orbital along the axis of Vzz holds 1.25 electrons, and the two across it 1.27 each on average. These counts move charge from anions to cations, so they compare only between sites with like neighbours, and to about 0.03 electron. In our tests an imbalance of under 0.2 electron followed the gradient poorly.", "At Mg1, Mg2 and Mg3, a coarser mesh of k-points may change the gradient by up to a quarter, or by 0.04 × 10²¹ V/m² where it is small."]}, "run_times": {"this_property": ["r²SCAN single point with electric field gradients (16 atoms, 490 k-points): 12 s on 16 vCPUs (AMD EPYC).", "r²SCAN single point with electric field gradients (16 atoms, 256 k-points): 33 s on 4 vCPUs (AMD EPYC).", "r²SCAN single point (16 atoms, 640 k-points): 20 s on 16 vCPUs (AMD EPYC).", "Together these used 11 vCPU-minutes."]}}